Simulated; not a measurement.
{"formula": "Au3Ga2Bi", "space_group": "Pmmn", "property": "orbital make-up of the electronic states", "method": {"name": "r²SCAN, with Löwdin's projections of the states", "program": "our DFT code", "known_error": "In our tests on 61 crystals, our DFT code and VASP agreed within 0.05 eV on a centre and 1 point on a share nine times in ten, but another choice of orbitals often changes a share by 10 to 60% of itself, and typically moves a centre by 0.1 eV, or by 0.3 for an early metal's d and 0.7 for a metal's p."}, "notes": ["Our DFT code projects the states on free atoms' orbitals, made orthogonal by Löwdin's method, and our own script averages over energy, so counts and shares are approximate.", "A shell's centre is the mean energy of the middle 80% of its filled states, over all its element's atoms, and its marks are the means around their 10% and 90% points. Its count includes its share of the bonds, so a formally empty shell has one too.", "Energies are from the Fermi level, and states are counted down to −12 eV, or −17 for Ga 4s, Ga 4p, Bi 6s and Bi 6p. A shell may have gaps between its marks, so its centre is a mean and needn't be a level. Weight in a distant band can pull a mark far out, and the centre too.", "Densities of states are of both spins, and are converged to about 5%, except beside narrow peaks and in dips. Those at the Fermi level are averaged over about 0.1 eV, so beside a steep edge they take in its tail.", "The rest of the states lies in shells that aren't named, such as most elements' outer s, or in no orbital, as between the atoms. Most metals' empty p shells aren't projected on, so their neighbours' counts and shares take in part of that weight.", "These states are calculated without spin–orbit coupling, which would split Au 5d and Bi 6p."], "structure": {"origin_choice": 2, "cell": {"a": 3.758, "b": 12.852, "c": 5.148}, "sites": [["Au", "2a", 0.25, 0.25, 0.1698], ["Au", "4e", 0.25, 0.0708, 0.8251], ["Ga", "4e", 0.25, 0.0595, 0.332], ["Bi", "2b", 0.25, 0.75, 0.3289]], "relaxed_in": "r²SCAN", "starting_structure": "a calculated one from the Alexandria database"}, "values": {"filled_shells": {"Au 5d": {"electrons_per_atom": 9.6, "centre_eV": -4.92, "lower_mark_eV": -6.3, "upper_mark_eV": -3.6}, "Ga 4s": {"electrons_per_atom": 1.3, "centre_eV": -6.58, "lower_mark_eV": -9.4, "upper_mark_eV": -1.4}, "Ga 4p": {"electrons_per_atom": 2.2, "centre_eV": -3.96, "lower_mark_eV": null, "upper_mark_eV": -0.7}, "Bi 6s": {"electrons_per_atom": 1.9, "centre_eV": -10.86, "lower_mark_eV": -12.3, "upper_mark_eV": -3.9}, "Bi 6p": {"electrons_per_atom": 3.1, "centre_eV": -3.27, "lower_mark_eV": -6.6, "upper_mark_eV": -0.5}}, "states_at_the_fermi_level_per_eV_per_atom": 0.3, "mean_states_per_eV_per_atom_in_ranges_from_the_fermi_level": {"−1.5 to 0 eV": 0.37, "−0.3 to 0 eV": 0.3, "0 to 0.3 eV": 0.33, "0 to 1.5 eV": 0.31}, "shares_at_the_fermi_level_percent": {"Bi 6p": 33, "Ga 4p": 30, "Au 5d": 14, "Ga 4s": 8, "Bi 6s": 1, "the rest": 14}, "states_at_the_fermi_level_per_eV_per_atom_of_its_element": {"Au 5d": 0.083, "Ga 4s": 0.073, "Ga 4p": 0.27, "Bi 6s": 0.02, "Bi 6p": 0.6}}, "ground_state": {"method": "r²SCAN", "program": "our DFT code", "energy_above_hull_meV_per_atom": 39, "magnetic_order": "none"}, "notes_on_the_results": {"notes": ["Part of Ga 4p lies far down, among the s bands, which pull its lower mark down to −8.4 eV, so that isn't given as a value.", "Within 1.5 eV of the Fermi level the density of states, per eV and atom and averaged over about 0.1 eV, is highest (0.47) at the upper end of that range. Within 1.5 eV of the Fermi level it is lowest (0.25) at +0.85 eV."]}, "run_times": {"this_property": ["Our DFT code, r²SCAN single point with density of states (12 atoms, 210 k-points, 1,170-point k-mesh for the density of states): 32 s on 16 vCPUs (AMD EPYC)."]}}